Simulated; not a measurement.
{"step": "IrCp(CO)* → Ir(CO)* + (Cp)*", "abbreviations": {"Cp": "cyclopentadienyl, C5H5"}, "face": "Ir(211)", "about": "Part of a network of reactions for the thermal atomic layer deposition of Ir on itself. The slab was cut from the crystal at rev-vdW-DF2's lattice (a = 3.859 Å), and is 8.5 Å thick, with its lowest 50% of atoms held. It has (111) terraces three atoms wide, between (100) steps. In rev-vdW-DF2's tests of this slab with Cl, CO and an adatom, a finer k-mesh than the energies' moved an energy of adsorption by up to 0.008 eV (0.4%), a wider cell (where the site was the same) by 0.009 eV (0.5%), and more held layers by 0.02 eV (1.2%), where the percentages are of those energies' mean size.", "method": "Plane-wave PAW DFT in our DFT code. rev-vdW-DF2 made the structures and vibrations, from starts that learned potentials proposed, and r²SCAN+rVV10, optB88-vdW and RPBE are single points on those structures. optB88-vdW is close kin to rev-vdW-DF2, so their agreement shows little, and RPBE has no dispersion, so it binds large fragments too weakly. A star marks what is adsorbed. Each fragment is alone in its cell on a clean face, where a film that grows is crowded and rough. Energies are electronic, with no zero-point energy unless they say so. The slab is Ir72, with its lowest 36 atoms held, in a cell of 1.09 nm² by 25 Å, with a dipole correction. Its k-mesh is 2×2 shifted for structures and 3×3 shifted for energies, which are extrapolated from a Gaussian smearing of 0.2 eV. Each energy had a search for lower electronic states. rev-vdW-DF2's also tested for a magnet, and the other methods have spin only where it found one. Wavenumbers are with the slab held still, so by the reduced mass the stretch of a bond to one of its atoms is too low, by up to about half where that atom is much the lighter. Reactants and products are each at their lowest found, and apart, from runs that aren't among those timed here. Atoms count as bonded within 1.22 times the sum of their covalent radii plus 0.1 Å, and hollows of different stacking aren't told apart.", "search": "The learned potential PET-MAD began 32 scans, and refined the lowest, which it also tried at 24 other places. Another learned potential climbed from 32 copies of the lowest tops. A second search began from a low pose of IrCp(CO)* that DFT had relaxed. DFT tried 4 of the lowest paths, and a lower one may exist. Moves between sites and conformers are taken to be faster than the step. One calculator jumped between all these structures, which is the likely cause of any warning on its trajectory's energy.", "known_errors": ["Against 15 barriers of small molecules on Ru, Rh, Ir and NiAl, derived from measurements (three are those of functionals that match molecular beams, one of them RPBE), the mean absolute error was 0.41 eV (46% of the mean size) in rev-vdW-DF2, 0.50 (55%) in r²SCAN+rVV10, 0.35 (39%) in optB88-vdW and 0.16 (18%) in RPBE. On average rev-vdW-DF2 put the 7 from the gas 0.56 eV (77%) too low, the 5 splittings on the surface 0.29 eV (31%) too low and the 3 recombinations 0.28 eV (22%) too high. In rev-vdW-DF2, 29 differences between them of over 0.2 eV (0.87 on average) were 58% off, and 86% had the right sign. So rev-vdW-DF2 missed our pass mark (0.2 eV and 25%, with differences under 50% off and 85% right in sign). RPBE met it. Trends between faces are barely tested. No measured case had a halogen, a precursor or a large ligand, or was on Mo or a silicide.", "In all 26 whole reactions that were checked against tabulated enthalpies (of metal halides, carbonyls and RuO₄), all four methods put the way from the gaseous precursor to the film too far uphill, by a mean 1.6 to 1.9 eV a molecule (47% to 57% of the mean size). Their spread doesn't show this error, and how it's shared among the steps is unknown.", "A random 162 steps were searched again on PET-MAD alone, about three times as hard and from another seed. In rev-vdW-DF2 its top was over 0.1 eV lower (about 14% of a typical barrier) in 24, and that much higher in 11. Only 10 of the lower ones were converged saddles that lead to the products, and those were at most 0.5 eV lower.", "As a test of the program alone, VASP made r²SCAN+rVV10 single points on the same structures for 1099 steps of smaller fragments without spin. Its barriers differed from our DFT code's by a mean 0.004 eV (0.6% of their mean size), and by at most 0.03."], "outcome": "On the lowest proposed path DFT found no saddle, and its start relaxed straight to the products. The top is no stationary point: DFT relaxed it with its reacting coordinates held where PET-MAD's path was highest, and with springs on any other bond within the adsorbate that was about to part.", "top_above_the_reactants_eV": {"r²SCAN+rVV10": 0.38, "optB88-vdW": 0.36, "RPBE": 0.34}, "reaction_energy_eV": {"rev-vdW-DF2": -0.41, "r²SCAN+rVV10": -0.41, "optB88-vdW": -0.44, "RPBE": -0.6, "range": "0.19 eV, 41% of their mean size (0.03 eV without RPBE)", "signs": "agree"}, "rates": {"about": "By transition-state theory, at kT/h over the highest in free energy of the top and the two sides, with no tunnelling, diffusion or count of equivalent paths. Where two fragments meet, a constant is per site, and is to be multiplied by both coverages. The adsorbate's atoms vibrate harmonically on a rigid slab, with imaginary modes and those under 50 cm⁻¹ raised to that, which understates the entropy of what is loosely bound.", "°C": [200, 300, 400], "forward": {"rev-vdW-DF2_zero_point_change_to_the_top_eV": -0.04, "rev-vdW-DF2_prefactor_over_the_top_at_300_°C_per_s": "9.1e+12", "log10_rate_constant_per_s": {"rev-vdW-DF2": [9.4, 10.0, 10.5], "r²SCAN+rVV10": [9.3, 10.0, 10.4], "optB88-vdW": [9.5, 10.1, 10.6], "RPBE": [9.7, 10.3, 10.7], "range": [0.4, 0.3, 0.3], "range_without_RPBE": [0.2, 0.1, 0.2]}}, "backward": {"rev-vdW-DF2_zero_point_change_to_the_top_eV": -0.03, "rev-vdW-DF2_prefactor_over_the_top_at_300_°C_per_s": "2.7e+12", "log10_rate_constant_per_s": {"rev-vdW-DF2": [4.3, 5.8, 6.8], "r²SCAN+rVV10": [4.3, 5.8, 6.8], "optB88-vdW": [4.2, 5.7, 6.7], "RPBE": [2.8, 4.5, 5.7], "range": [1.5, 1.3, 1.1], "range_without_RPBE": [0.1, 0.1, 0.1]}}}, "in_rev-vdW-DF2": {"apart": {"IrCp(CO)*": "Ir to 5 Ir; C to 1 Ir (×5)", "Ir(CO)*": "Ir to 5 Ir", "(Cp)*": "C to 1 Ir (×5)"}, "along_the_path": {"top": {"eV_against_the_top_on_the_structures_mesh": 0.0, "parting_Ir1–C8_Å": 2.41, "bonded": "Ir to 5 Ir; C to 1 Ir (×4)"}, "after": {"eV_against_the_top_on_the_structures_mesh": -0.6, "parting_Ir1–C8_Å": 3.16, "bonded": "Ir to 5 Ir; C to 1 Ir (×5)"}}, "at_the_top": {"bonds_to_the_slab_Å": {"Ir1–Ir(s)": [2.63, 2.68, 2.68, 2.77, 2.79], "C2–Ir(s)": [2.19], "C4–Ir(s)": [2.2], "C6–Ir(s)": [2.2], "C10–Ir(s)": [2.17]}, "own_bonds_Å": {"C2–C4": 1.48, "C4–C6": 1.44, "Ir1–C8": 2.41, "C6–C8": 1.52, "C2–C10": 1.44, "C8–C10": 1.51, "Ir1–C12": 1.85, "C12–O13": 1.16}, "bader_charge_e": -0.19, "bader_charges_e": {"Ir1": 0.2, "C2": -0.09, "C4": -0.09, "C6": -0.08, "C8": -0.14, "C10": -0.09, "C12": 0.9, "O13": -1.11}, "work_function_eV": {"clean": 5.53, "with_it": 4.87}, "d_band_centre_of_the_bonded_atoms_when_clean_eV": -2.05, "largest_move_of_a_slab_atom_Å": 0.12, "wavenumbers_cm-1": "30 49 76 88 130 133 139 205 265 370 396 417 424 505 521 572 727 734 783 804 814 902 909 925 963 974 1035 1040 1167 1220 1282 1307 1343 1940 2871 3077 3081 3092 3103", "structure_Å": "Ir1 0.00 0.00 0.88; C2 3.50 2.92 2.15; H3 4.44 3.15 2.65; C4 2.35 3.84 2.17; H5 2.38 4.81 2.68; C6 1.15 3.07 1.94; H7 0.16 3.39 2.29; C8 1.49 1.60 1.89; H9 1.15 1.10 2.82; C10 3.01 1.59 1.90; H11 3.53 0.69 2.23; C12 -1.21 0.44 2.22; O13 -1.93 0.81 3.05; Ir(s) -1.02 0.83 -1.40; Ir(s) 1.16 -0.94 -1.35; Ir(s) 1.44 1.61 -0.71; Ir(s) -0.31 -2.64 0.04; Ir(s) -2.44 -0.98 0.03; Ir(s) 3.86 2.39 0.07; Ir(s) 1.70 4.13 0.09"}}, "notes_on_the_results": {"doubts": ["IrCp(CO)* has a ring that lies on the slab, and holds its Ir by only one carbon, so it's well on the way to splitting."]}, "run_times": ["a search for a fragment's poses with the learned potential PET-MAD (85 atoms): 907 s on 16 vCPUs (Intel Xeon).", "a search for a step's saddles with the learned potential PET-MAD, 2 runs (85 atoms): 1,520 to 1,887 s each on 16 vCPUs (AMD EPYC, Intel Xeon).", "rev-vdW-DF2 search for a saddle and its ends in our DFT code, with the learned potential PET-MAD choosing the steps, 3 runs (85 atoms): 1,396 to 4,467 s each on 16 vCPUs (Intel Xeon).", "rev-vdW-DF2 relaxation of a slab in our DFT code (72 atoms): 37 s on 16 vCPUs (AMD EPYC).", "rev-vdW-DF2 single point on a slab in our DFT code, with a search for lower electronic states, 3 runs (72 to 85 atoms): 23 to 1,884 s each on 16 vCPUs (AMD EPYC, Intel Xeon).", "r²SCAN+rVV10 single point on a slab in our DFT code, with a search for lower electronic states, 2 runs (72 to 85 atoms): 120 to 187 s each on 16 vCPUs (AMD EPYC).", "optB88-vdW single point on a slab in our DFT code, with a search for lower electronic states, 2 runs (72 to 85 atoms): 48 to 218 s each on 16 vCPUs (AMD EPYC, Intel Xeon).", "RPBE single point on a slab in our DFT code, with a search for lower electronic states, 2 runs (72 to 85 atoms): 37 to 50 s each on 16 vCPUs (AMD EPYC).", "searches for saddles and their ends with a learned potential, and not DFT (85 atoms): 39 s on one shared H100.", "rev-vdW-DF2 force constants of an adsorbate by finite differences in our DFT code, 3 runs (85 atoms): 551 to 1,987 s each on 16 vCPUs (AMD EPYC, Intel Xeon)."]}